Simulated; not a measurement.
{"formula": "AgV4Se8", "space_group": "F-43m", "property": "magnetocrystalline anisotropy and orbital moments", "method": {"name": "r²SCAN with spin–orbit coupling, by second variation with a local stand-in for r²SCAN's exchange–correlation kernel in the spins' response", "program": "dft", "known_error": "We haven't tested its orbital moments against measurements."}, "notes": ["Orbital moments are means over a site's atoms, within atomic spheres, in second variation, and positive where parallel to the atom's spin.", "The finest k-mesh has 125 points, with 155 empty bands and a smearing of 0.1 eV.", "An element's sites are numbered as they come in the structure.", "The remaining notes are on the crystal's structure and ground state.", "Without a U, r²SCAN can turn an insulating sulfide or selenide with moments into a metal, as r²SCAN did GaV₄S₈ in our tests, though most such metals had no gap in HSE06 either.", "r²SCAN can give a metal moments that are too large, or that the real one lacks, and can choose the wrong order."], "structure": {"cell": {"a": 10.349}, "sites": [["Ag", "4a", 0, 0, 0], ["V", "16e", 0.3898, 0.3898, 0.3898], ["Se", "16e", 0.1404, 0.1404, 0.1404], ["Se", "16e", 0.6269, 0.6269, 0.6269]], "relaxed_in": "r²SCAN", "starting_structure": "a calculated one from the Alexandria database"}, "values": {"anisotropy_constant_MJ_per_m3": null, "spin_magnetisation_T": 0.25, "orbital_moments_μB": {"spins along a": {"Ag": 0.004, "V": -0.022, "Se2": 0.004}}}, "ground_state": {"method": "r²SCAN", "program": "dft", "energy_above_hull_meV_per_atom": 19, "magnetic_order": "ferromagnetic"}, "notes_on_the_results": {"notes": ["Spin–orbit coupling is added to the collinear state by second variation. In r²SCAN the spin moments within atomic spheres are V 1.55, Se1 −0.11, Se2 −0.13 μB.", "The crystal and its order are cubic, so to second order in the coupling no direction is favoured. The fourth-order constant that is left isn't calculated. In a metal it is usually some hundredths of a MJ/m³, but can be much more where an atom has a large orbital moment.", "The remaining notes are on the crystal's structure and ground state.", "Another structure of this formula, one from Alexandria in space group C2/m, lies 13 meV per atom below the crystal."]}, "run_times": {"this_property": ["r²SCAN single point with force-theorem magnetic anisotropy (13 atoms, 5×5×5 k-mesh, spin-polarised): 2.3 min on 4 vCPUs (Intel Xeon)."]}}